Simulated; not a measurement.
{"formula": "SrCa3Te4", "space_group": "Cmmm", "property": "point defect", "of": {"defect": "interstitial Sr"}, "method": {"name": "HSE06 supercell at one k-point, with the atoms held where r²SCAN+rVV10 left them after a search in PBEsol, and corrected for its size", "program": "VASP 6.6.1, with our DFT code for the band gap and the permittivities, and pydefect 0.10.1 for the correction"}, "notes": ["Charges from +2 to 0 were calculated, in a supercell of 48 atoms whose images lie 12.0 Å apart. There, at one mean-value k-point, away from Γ, VASP relaxed six defect structures with PBEsol, and then, with r²SCAN+rVV10, the best at each charge that the defect held. A relaxation stops, often at its first step in the second functional, once it is predicted to gain under 4 meV more in the first or 8 meV in the second, and that gain is counted. One that runs out of steps may have up to 50 meV left. The size correction (after Kumagai and Oba) uses a static permittivity of 11.2.", "Only its likeliest places were calculated, so a lower one may have been missed. Only the nearest neighbours are listed, so longer bonds may be left out.", "A shallow level's depth isn't the hybrid's own, since the model takes its mass and permittivity from the study in r²SCAN.", "The remaining notes are on the crystal's structure and ground state.", "The gap in r²SCAN+rVV10 is typically 20 to 30% too narrow, by our tests.", "With spin–orbit coupling a gap in r²SCAN+rVV10 is usually too narrow, so it needn't be nearer the real one than the gap without."], "caution": "Some of these results are doubtful; see the notes after them.", "structure": {"cell": {"a": 9.095, "b": 12.858, "c": 4.545}, "sites": [["Sr", "2a", 0, 0, 0], ["Ca", "2b", 0.5, 0, 0], ["Ca", "4f", 0.25, 0.25, 0.5], ["Te", "4h", 0.2586, 0, 0.5], ["Te", "4i", 0, 0.2543, 0]], "relaxed_in": "r²SCAN+rVV10", "starting_structure": "a calculated one from the Alexandria database"}, "values": {"host_band_gap_eV": 2.31, "stable_charges": [2, 1, 0], "further_charges_may_be_stable": true, "transition_levels": [{"charges": "+2/+1", "above_valence_band_eV": 2.14, "below_conduction_band_eV": 0.17, "kind": "shallow donor"}, {"charges": "+1/0", "above_valence_band_eV": 2.27, "below_conduction_band_eV": 0.04, "kind": "shallow donor"}]}, "ground_state": {"method": "r²SCAN+rVV10", "program": "our DFT code", "energy_above_hull_meV_per_atom": 9, "magnetic_order": "none"}, "notes_on_the_results": {"notes": ["VASP then ran HSE06 on two of the defect's structures and on the perfect cell, with the atoms held. Those are the states that were stable in r²SCAN or might become so, and the hybrid hasn't tested any other charge. The valence-band top is the perfect cell's highest level, moved by r²SCAN's step from its k-point to the true top, and the gap of 2.3 eV is HSE06's by our DFT code. These values leave out spin–orbit coupling, which narrows the ground state's gap by 0.27 eV.", "As the Fermi level rises through the gap, the defect's charge goes from +2 to +1, then 0. (+2/+1) is shallow: no deeper state of its electron was found, and a hydrogen-like model with a calculated band mass of 0.39 free-electron masses binds it by roughly 0.17 eV. (+1/0) is shallow: no deeper state of its electron was found, and a hydrogen-like model with a calculated band mass of 0.39 free-electron masses binds it by roughly 0.042 eV. No negative state was found to be stable in the gap.", "Counting from the valence-band top, the study from r²SCAN+rVV10's energies, in the same gap, has (+2/+1) shallow, about 0.17 eV from the conduction-band bottom by a hydrogen-like model; (+1/0) shallow, about 0.042 eV from the conduction-band bottom by a hydrogen-like model.", "At a charge of +2, it has 4 Te at 2.92 to 3.01 Å and 4 Ca at 3.24 to 3.37 Å, and 2 Ca atoms have moved 0.7 Å away from it.", "In HSE06 some of the charge is in a band at a charge of +1, so that state is left out.", "No run was made at a negative charge, since the search stops where PBEsol shows no level of the defect's own for more electrons, so such a state isn't ruled out.", "These further numbers aren't settled. A state at a charge of +1 isn't counted, since some of the charge is in a band. If it is counted, then by HSE06's own states, at +2 and +1, (+2/+1) lies 0.31 eV below the conduction-band bottom. The energy of so spread an electron depends on the cell. At its one k-point, the perfect crystal's lowest empty level lies 0.28 eV above the conduction-band bottom, and the electron gains up to 0.08 eV by exchange with itself."], "on_the_method": {"known_error": "This sort of defect wasn't checked systematically, but donors' levels deeper than 0.1 eV were 0.3 eV from measured ones on average, and anion vacancies' 0.5 eV."}}, "run_times": {"this_property": ["Our DFT code, r²SCAN single point, 2 runs (8 atoms): 9 s (32 k-points) and 18 s (128 k-points) on 4 vCPUs (AMD EPYC).", "Our DFT code, r²SCAN single point with band energies, 2 runs (8 atoms, 32 k-points): 10 s (bands at 15 k-points) and 16 s (bands at 63 k-points) on 4 vCPUs (AMD EPYC).", "Our DFT code, HSE06 single point with band energies (8 atoms, 45 k-points, bands at 1 k-point): 47 s on 16 vCPUs (Intel Xeon).", "Our DFT code, r²SCAN single point with band energies (8 atoms, 105 k-points, bands at 4 k-points): 10 s on 4 vCPUs (Intel Xeon).", "Our DFT code, r²SCAN DFPT Γ-point phonons, permittivity and Born charges with their ground state (8 atoms, 54 k-points, further k-points of its own for the field's response): 1.9 min on 16 vCPUs (Intel Xeon).", "pydefect, finite-size charge corrections, 7 runs: 1 to 2 s each on 4 vCPUs, summing to 13 s.", "Its runs, timed or not, include those on the perfect crystal, and the semilocal search for the defect's structures."]}}